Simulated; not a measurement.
{"formula": "Li5NAt2", "space_group": "Immm", "property": "refractive index and optical absorption", "method": {"name": "r²SCAN by independent particles, moved to HSE06's gap, without excitons, local fields, phonons or spin–orbit coupling", "program": "dft", "known_error": "In our tests on 54 crystals with direct gaps over 1.2 eV, it missed the refractive index measured below the gap by 3% on average, while Abbe numbers were about a quarter too high, and absorption near the edge was often only half the measured."}, "notes": ["The onsets share the error of HSE06's gap. We have no test against measurement on compounds of Po or At, and in our tests on 56 of Tl, Pb or Bi, HSE06 without spin–orbit coupling missed the measured gap by 0.5 eV on average, and was usually too wide.", "The remaining notes are on the crystal's structure and ground state.", "Rough estimates, from structures that learned potentials relaxed, put some other structures of this formula higher, and DFT didn't calculate them.", "Nearly all the compounds of At from which the hull is built are copies of like elements' compounds, so a missing competing phase is likelier than usual.", "Spin–orbit coupling, left out unless a result names it, is strong in At. In our r²SCAN tests it raised four astatides' formation energies by 0.2 eV per At atom, lowered KAtF₄'s by as much, and narrowed the astatides' gaps by up to 0.9 eV.", "The gap in r²SCAN is typically 20 to 30% too narrow, by our tests."], "caution": "Some of these results are doubtful; see the notes after them.", "values": {"refractive_index_at_long_wavelengths": 2.08, "electronic_permittivity": 4.32, "refractive_index_at_589_nm": 2.19, "refractive_index_at_589_nm_by_polarisation": {"along a": 2.18, "along b": 2.21, "along c": 2.19}, "birefringence_at_long_wavelengths": 0.024, "birefringence_at_589_nm": 0.031, "abbe_number": 11, "onset_of_direct_absorption_at_1_per_μm_eV": 2.94, "onset_above_band_gap_eV": 0.18, "onset_of_direct_absorption_at_10_per_μm_eV": 3.81, "direct_absorption_at_589_nm_per_μm": 0, "efficiency_of_an_ideal_solar_cell_0.5_μm_thick_by_direct_absorption_percent": 4.9}, "structure": {"cell": {"a": 4.15, "b": 6.633, "c": 12.688}, "sites": [["Li", "2a", 0, 0, 0], ["Li", "8l", 0, 0.3013, 0.3911], ["N", "2b", 0, 0.5, 0.5], ["At", "4j", 0.5, 0, 0.3306]], "relaxed_in": "r²SCAN", "starting_structure": "a guess, made by putting other elements into another crystal's structure, with its cell estimated from like compounds, by learned potentials and a fit to DFT's volumes"}, "ground_state": {"method": "r²SCAN", "program": "dft", "energy_above_hull_meV_per_atom": 0, "magnetic_order": "none"}, "notes_on_the_results": {"notes": ["Every transition is moved up by 0.41 eV, which makes the least direct gap 2.90 eV, as in HSE06. The band gap in HSE06 is 2.76 eV, and without phonons nothing is absorbed between the two.", "The transition across r²SCAN's least direct gap, at Γ, is allowed: its Kane energy 2|p|²/m is 4.95 eV, as a mean over polarisations (4.8 along a, 4.9 along b and 5.1 along c). That is summed over the 3 transitions within about 0.03 eV of the lowest.", "The polarisations' onsets lie close together: their spread, from where one reaches 1 per μm to where all do, is 0.02 eV.", "Up to 10 eV, the mean ε₂, smoothed by 0.1 eV, has peaks of 5.0 at 4.6 eV, 6.2 at 6.2 eV and 6.6 at 7.5 eV.", "Sunlight (AM1.5G) offers 3.4 mA/cm² above the band gap of 2.76 eV, of which a film 500 nm thick on a mirror, with no reflection at its front, absorbs 2.2 by direct transitions. With only the radiative loss of a perfect absorber with that gap, a film's efficiency would be 4.9%.", "Spin–orbit coupling, which is left out, narrows the least direct gap by 0.41 eV, and may move the onsets by as much. The Abbe number would be lower, with the edge so near to blue light. A solar cell's efficiency could be far from this one."]}, "run_times": {"this_property": ["HSE06 single point with band energies (8 atoms, 48 k-points, bands at 3 k-points): 21 s on 16 vCPUs (Intel Xeon).", "r²SCAN single point with independent-particle optics, 2 runs (8 atoms, 120 k-points): 11 s (1 k-point for the optics, 14 empty bands) and 4.1 min (34 empty bands, k·p interpolation between the k-points) on 4 vCPUs (Intel Xeon).", "Together these used 23 vCPU-minutes."]}}